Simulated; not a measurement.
{"material": "Ni₂Si on ZnTe(001)", "family": "semiconductors under one contact", "design": {"semiconductor": "ZnTe", "face": "(001)", "contact": "Ni2Si"}, "name": "Ni₂Si on ZnTe(001)", "semiconductor": "ZnTe", "semiconductor_face": "(001)", "contact": "Ni2Si", "contact_structure": "Co₂Si type", "contact_space_group": "Pnma", "spin": "none, so any magnetic order is left out", "terminating_element": null, "segregated_element": null, "method": "Periodic cells of alternating semiconductor and contact, each with two interfaces and its own orientation of the contact, which takes the strain. The learned potential PET-MAD chose each cell's endings and arrangement. Our DFT code then relaxed all but the semiconductor's middle in r²SCAN (PAW, 480 eV). A barrier joins r²SCAN's Fermi level to the bulk's HSE06 band edges through the electrostatic potential in that middle, with spin–orbit coupling in the valence edge. It and the interface energy are means of the cell's two interfaces. The interface energy is against the bulk semiconductor and the strained contact, whose strain energy is the learned potential's, at the chemical potentials given, which are in the middle of any range that is left free, and against the pure element for any added atoms. That with no reservoir has each cell at the potentials that favour it least, of those that the two crystals allow. A relaxation has settled once its forces are under 0.12 eV/Å and the next step promises under 0.03 eV, or once they are under 0.35 eV/Å and two steps have gained under 0.03 eV.", "check_against_measurements": {"summary": "The calculated electron barriers were compared with 84 published values, for cleanly laid metals and a few silicides on 16 semiconductors, and their difference between two semiconductors under one contact was 0.42 eV off (root mean square), or 0.38 eV without two partly finished cases. Diamond, SiC, GaN and ZnO were then set aside, as their barriers had been 0.6 to 1.2 eV off in separate checks of changing the contact, and on the other eleven it was 0.30 eV off, against 0.58 eV for predicting none, with barriers that were 0.16 eV too low on average, and nearly 0.4 eV on ZnS, ZnTe and CdTe. The difference between two contacts on one III–V crystal was worse than predicting none, and so was that between two nitrides or other such compounds on Si or Ge. On Ge, counting a later comparison, six of the seven contacts that were calculated under 0.35 eV measure 0.49 to 0.60. The ordered alloys, InAs, GaSb, AlSb, AlP, BP, BAs, BeTe, CdSe, the polar faces of CdS, compound contacts on any of these but Si and Ge, hole barriers, interface energies and the effect of changing the face are unchecked.", "properties": {"electron barrier": {"bar": "missed, with an error in a change of 0.42 eV, against a bar of 0.40 and 1.50 for predicting no change, once two partly finished cases are counted", "least_change_taken_as_resolved": "0.45 eV"}}, "failed": {"a barrier's change between two contacts on one III–V crystal": "an error in a change of 0.22 eV, against a bar of 0.40 and 0.17 for predicting no change", "a barrier's change between two nitrides or other such compounds on Si or Ge": "an error in a change of 0.36 eV, against a bar of 0.40 and 0.26 for predicting no change"}}, "notes": ["every interface is clean and at 0 K; the search lets the outer 3 to 4 Å of each crystal mix, which for a reactive metal can take up most or all of the contact, as that may be only 11 Å thick", "the search is short and can miss the lowest arrangement, and the barriers have no image lowering or band bending", "the k-mesh is shifted to leave out the zone's centre, so states at a band's very edge aren't sampled; a negative barrier means that the Fermi level lies in the band, and its size is rough", "VASP supplied the band edges' small steps from the k-mesh to the true extrema, and the spin–orbit shift"], "electron_barrier_eV": 1.36, "hole_barrier_eV": 0.6, "hse06_band_gap_eV": 1.96, "interface_energy_J_per_m2": 1.62, "interface_energy_with_no_reservoir_J_per_m2": 1.94, "values_are": "means over the cells", "cells_without_a_result": 0, "barrier_standard_error_eV": 0.12, "barrier_standard_error_is": "from the difference between a cell's two interfaces", "chemical_potentials_against_the_elements_eV": {"Zn": -0.57, "Te": -0.57, "Ni": -0.4, "Si": -0.79}, "cells": [{"contact_face": "(001)", "contact_strains_percent": [4.7, -2.1], "area_angstrom2": 112.2, "formula": "Ni102Si48Te48Zn51", "electron_barrier_eV": 1.32, "hole_barrier_eV": 0.64, "interface_energy_J_per_m2": 1.59, "rough_electron_barriers_at_the_semiconductors_upper_and_lower_faces_from_the_field_in_its_middle_eV": [1.49, 1.15], "k_mesh": [4, 2, 1], "largest_force_eV_per_angstrom": 0.066, "relaxation_settled": true, "thickest_mixed_layer_angstrom": 0.0, "contact_atoms": 150, "contact_atoms_over_3.6_angstrom_from_the_semiconductors": 96, "structure_from_the_learned_potential": {"lattice_angstrom": [[4.324, 4.324, 0.0], [-12.971, 12.971, 0.0], [-0.465, -2.316, 39.479]], "species": ["Ni", "Ni", "Ni", "Ni", "Ni", "Ni", "Si", "Si", "Si", "Si", "Si", "Si", "Ni", "Ni", "Ni", "Ni", "Ni", "Ni", "Ni", "Ni", "Ni", "Ni", "Ni", "Ni", "Si", "Si", "Si", "Si", "Si", "Si", "Ni", "Ni", "Ni", "Ni", "Ni", "Ni", "Zn", "Zn", "Zn", "Zn", "Zn", "Zn", "Zn", "Zn", "Te", "Te", "Te", "Te", "Te", "Te", "Zn", "Zn", "Zn", "Zn", "Zn", "Zn", "Te", "Te", "Te", "Te", "Te", "Te", "Zn", "Zn", "Zn", "Zn", "Zn", "Zn", "Te", "Te", "Te", "Te", "Te", "Te", "Zn", "Zn", "Zn", "Zn", "Zn", "Zn", "Te", "Te", "Te", "Te", "Te", "Te", "Zn", "Zn", "Zn", "Zn", "Zn", "Zn", "Te", "Te", "Te", "Te", "Te", "Te", "Zn", "Zn", "Zn", "Zn", "Zn", "Zn", "Te", "Te", "Te", "Te", "Te", "Te", "Zn", "Zn", "Zn", "Zn", "Zn", "Zn", "Te", "Te", "Te", "Te", "Te", "Te", "Zn", "Zn", "Zn", "Zn", "Te", "Zn", "Te", "Te", "Te", "Te", "Te", "Zn", "Zn", "Ni", "Ni", "Ni", "Ni", "Ni", "Ni", "Ni", "Ni", "Ni", "Ni", "Ni", "Ni", "Si", "Si", "Si", "Si", "Si", "Si", "Ni", "Ni", "Ni", "Ni", "Ni", "Ni", "Ni", "Ni", "Ni", "Ni", "Ni", "Ni", "Si", "Si", "Si", "Si", "Si", "Si", "Ni", "Ni", "Ni", "Ni", "Ni", "Ni", "Ni", "Ni", "Ni", "Ni", "Ni", "Ni", "Si", "Si", "Si", "Si", "Si", "Si", "Ni", "Ni", "Ni", "Ni", "Ni", "Ni", "Ni", "Ni", "Ni", "Ni", "Ni", "Ni", "Si", "Si", "Si", "Si", "Si", "Si", "Ni", "Ni", "Ni", "Ni", "Ni", "Ni", "Ni", "Ni", "Ni", "Ni", "Ni", "Ni", "Si", "Si", "Si", "Si", "Si", "Si", "Ni", "Ni", "Ni", "Ni", "Ni", "Ni", "Ni", "Ni", "Ni", "Ni", "Ni", "Ni", "Si", "Si", "Si", "Si", "Si", "Si", "Ni", "Ni", "Ni", "Ni", "Ni", "Ni"], "cartesian_positions_angstrom": [[-9.275, 12.045, -15.537], [-2.173, 10.635, -15.704], [-8.551, 16.974, -15.516], [0.712, 4.728, -15.564], [-2.785, 5.46, -15.652], [-5.615, 11.319, -15.525], [-3.655, 12.41, -14.983], [-4.398, 7.103, -15.064], [-0.814, 6.495, -15.033], [-7.236, 12.933, -14.78], [2.791, 5.459, -14.775], [-10.878, 13.57, -14.744], [-0.568, 8.774, -14.744], [-4.09, 9.342, -14.659], [-1.229, 3.42, -14.542], [-7.655, 10.312, -14.489], [-6.915, 15.245, -14.401], [2.383, 2.883, -14.388], [-6.058, 8.054, -13.745], [-2.497, 7.46, -13.783], [1.072, 6.474, -13.661], [-5.29, 13.38, -13.618], [-8.919, 13.909, -13.524], [0.359, 1.574, -13.504], [-2.958, 4.468, -13.537], [-2.181, 9.824, -13.51], [-5.716, 10.353, -13.34], [0.63, 3.974, -13.326], [-8.642, 16.312, -13.243], [-9.236, 11.439, -13.232], [-3.809, 11.311, -12.979], [-1.052, 5.48, -12.984], [-4.412, 6.116, -12.928], [-7.133, 11.984, -12.61], [-10.964, 12.723, -12.538], [2.626, 4.676, -12.538], [-0.552, 7.85, -12.298], [-4.158, 8.539, -12.238], [-7.725, 9.348, -12.103], [-1.427, 2.737, -12.019], [-6.951, 14.6, -11.966], [-10.721, 15.141, -11.838], [-6.158, 6.751, -11.321], [-2.618, 6.544, -11.346], [-6.602, 12.8, -10.118], [2.257, 4.298, -10.036], [-10.835, 12.99, -10.026], [-2.057, 4.34, -9.935], [-2.113, 8.744, -9.794], [-6.53, 8.786, -9.75], [-8.679, 12.985, -8.506], [-12.947, 12.952, -8.469], [0.124, 4.292, -8.462], [-4.494, 13.008, -8.439], [-4.207, 4.246, -8.344], [-4.294, 8.704, -8.261], [-8.681, 10.839, -6.903], [-8.641, 15.12, -6.909], [-4.313, 6.466, -6.881], [-4.338, 10.884, -6.843], [0.012, 2.147, -6.902], [0.022, 6.423, -6.87], [-2.162, 10.809, -5.35], [-6.486, 10.809, -5.35], [2.162, 6.486, -5.35], [-2.162, 6.486, -5.35], [-6.486, 15.133, -5.35], [2.162, 2.162, -5.35], [-6.486, 8.647, -3.822], [-6.486, 12.971, -3.822], [-2.162, 4.324, -3.822], [-2.162, 8.647, -3.822], [-10.809, 12.971, -3.822], [2.162, 4.324, -3.822], [0.0, 8.647, -2.293], [-4.324, 8.647, -2.293], [4.324, 4.324, -2.293], [0.0, 4.324, -2.293], [-4.324, 12.971, -2.293], [-8.647, 12.971, -2.293], [-4.324, 6.486, -0.764], [-4.324, 10.809, -0.764], [0.0, 2.162, -0.764], [0.0, 6.486, -0.764], [-8.647, 10.809, -0.764], [-8.647, 15.133, -0.764], [2.162, 6.486, 0.764], [-2.162, 6.486, 0.764], [-6.486, 15.133, 0.764], [2.162, 2.162, 0.764], [-2.162, 10.809, 0.764], [-6.486, 10.809, 0.764], [-2.162, 4.324, 2.293], [-2.162, 8.647, 2.293], [-10.809, 12.971, 2.293], [2.162, 4.324, 2.293], [-6.486, 8.647, 2.293], [-6.486, 12.971, 2.293], [4.324, 4.324, 3.822], [0.0, 4.324, 3.822], [-4.324, 12.971, 3.822], [-8.647, 12.971, 3.822], [0.0, 8.647, 3.822], [-4.324, 8.647, 3.822], [0.0, 2.162, 5.35], [0.0, 6.486, 5.35], [-8.647, 10.809, 5.35], [-8.647, 15.133, 5.35], [-4.324, 6.486, 5.35], [-4.324, 10.809, 5.35], [-6.496, 15.104, 6.798], [2.148, 2.303, 6.883], [-2.154, 10.824, 6.922], [-6.483, 10.647, 6.844], [2.191, 6.427, 6.945], [-2.147, 6.58, 6.882], [-10.934, 12.962, 8.263], [-6.628, 12.898, 8.261], [-6.359, 8.631, 8.488], [-2.279, 8.665, 8.47], [1.981, 4.338, 8.553], [-1.956, 4.409, 8.484], [0.02, 8.455, 9.505], [-8.696, 8.701, 9.523], [-8.808, 12.895, 9.714], [-8.733, 17.044, 9.767], [-3.996, 10.702, 11.063], [-0.806, 4.534, 10.965], [-9.03, 10.738, 11.296], [-8.824, 14.909, 11.34], [0.795, 6.851, 11.56], [-2.88, 7.121, 11.864], [0.271, 1.445, 11.889], [-6.257, 7.724, 12.152], [-5.566, 12.586, 12.208], [-6.895, 14.674, 12.94], [-1.342, 3.161, 12.84], [-4.286, 8.996, 12.958], [-0.713, 8.196, 13.022], [2.337, 2.339, 13.064], [-7.779, 9.582, 13.144], [-1.092, 5.669, 13.27], [-7.43, 12.06, 13.604], [-4.592, 6.354, 13.554], [2.876, 4.851, 13.594], [-3.916, 11.435, 13.664], [-11.295, 12.919, 13.751], [0.655, 4.196, 13.911], [-3.04, 4.661, 13.962], [-5.907, 10.444, 14.109], [-2.296, 9.826, 14.063], [-9.543, 11.408, 14.177], [-8.778, 16.034, 14.17], [1.055, 6.614, 14.306], [-9.022, 13.778, 14.452], [-2.626, 7.563, 14.45], [-5.484, 13.355, 14.555], [0.323, 1.991, 14.503], [-6.192, 8.197, 14.532], [-1.293, 3.887, 15.234], [-7.072, 15.221, 15.418], [-4.205, 9.565, 15.395], [2.243, 3.289, 15.395], [-0.614, 8.909, 15.35], [-7.845, 10.408, 15.466], [-0.874, 6.589, 15.513], [-7.367, 12.964, 15.754], [-10.94, 13.999, 15.716], [2.747, 5.911, 15.663], [-3.777, 12.447, 15.746], [-4.494, 7.289, 15.708], [-5.748, 11.426, 16.393], [-2.218, 10.748, 16.366], [-9.46, 12.199, 16.454], [0.672, 5.028, 16.338], [-8.59, 17.228, 16.306], [-2.878, 5.678, 16.254], [-6.17, 8.95, 16.998], [-2.572, 8.226, 16.902], [-5.423, 13.971, 17.038], [0.337, 2.489, 16.964], [-9.024, 14.707, 16.96], [1.086, 7.499, 16.815], [-4.137, 9.858, 17.636], [-0.531, 9.125, 17.574], [-7.736, 10.595, 17.702], [2.388, 3.35, 17.644], [-7.005, 15.623, 17.664], [-1.242, 4.143, 17.524], [-4.572, 7.097, 17.961], [-0.956, 6.447, 17.835], [-3.844, 12.143, 18.009], [-11.032, 13.606, 17.979], [-7.441, 12.884, 18.029], [2.673, 5.644, 17.914], [-5.815, 10.821, 18.882], [-2.216, 10.088, 18.82], [-9.426, 11.551, 18.915], [0.678, 4.32, 18.793], [-8.686, 16.577, 18.86], [-2.934, 5.069, 18.741], [-6.255, 8.06, 19.196], [-2.64, 7.353, 19.1], [-5.522, 13.112, 19.244], [0.25, 1.584, 19.172], [-9.133, 13.855, 19.216], [0.964, 6.621, 19.05], [-4.223, 8.96, 19.839], [-0.602, 8.224, 19.758], [-7.834, 9.718, 19.907], [2.261, 2.495, 19.873], [-7.114, 14.755, 19.903], [-1.351, 3.201, 19.734], [-4.602, 6.43, 20.421], [-0.969, 5.693, 20.299], [-3.859, 11.519, 20.48], [-11.085, 12.951, 20.479], [-7.488, 12.255, 20.506], [2.647, 4.988, 20.395], [-5.907, 10.666, 21.146], [-2.292, 9.82, 21.073], [-9.501, 11.362, 21.198], [0.618, 4.098, 21.071], [-8.772, 16.37, 21.163], [-2.987, 4.771, 20.995], [-6.187, 8.372, 21.443], [-2.559, 7.519, 21.352], [-5.468, 13.388, 21.502], [0.315, 1.792, 21.456], [-9.083, 14.074, 21.502], [1.062, 6.775, 21.343], [-4.211, 9.71, 22.282], [-0.583, 8.825, 22.198], [-7.794, 10.425, 22.404], [2.275, 3.134, 22.381], [-7.088, 15.421, 22.407], [-1.312, 3.789, 22.219], [-4.478, 7.408, 22.57], [-0.867, 6.527, 22.491], [-3.746, 12.445, 22.691], [-10.998, 13.794, 22.752], [-7.387, 13.122, 22.747], [2.716, 5.801, 22.646], [-5.77, 11.548, 23.371], [-2.156, 10.791, 23.232], [-9.395, 12.21, 23.446], [0.669, 4.948, 23.318], [-8.661, 17.167, 23.434], [-2.923, 5.681, 23.177]]}, "structure_relaxed_in_r2scan": {"lattice_angstrom": [[4.324, 4.324, 0.0], [-12.971, 12.971, 0.0], [-0.475, -2.292, 39.457]], "species": ["Ni", "Ni", "Ni", "Ni", "Ni", "Ni", "Si", "Si", "Si", "Si", "Si", "Si", "Ni", "Ni", "Ni", "Ni", "Ni", "Ni", "Ni", "Ni", "Ni", "Ni", "Ni", "Ni", "Si", "Si", "Si", "Si", "Si", "Si", "Ni", "Ni", "Ni", "Ni", "Ni", "Ni", "Zn", "Zn", "Zn", "Zn", "Zn", "Zn", "Zn", "Zn", "Te", "Te", "Te", "Te", "Te", "Te", "Zn", "Zn", "Zn", "Zn", "Zn", "Zn", "Te", "Te", "Te", "Te", "Te", "Te", "Zn", "Zn", "Zn", "Zn", "Zn", "Zn", "Te", "Te", "Te", "Te", "Te", "Te", "Zn", "Zn", "Zn", "Zn", "Zn", "Zn", "Te", "Te", "Te", "Te", "Te", "Te", "Zn", "Zn", "Zn", "Zn", "Zn", "Zn", "Te", "Te", "Te", "Te", "Te", "Te", "Zn", "Zn", "Zn", "Zn", "Zn", "Zn", "Te", "Te", "Te", "Te", "Te", "Te", "Zn", "Zn", "Zn", "Zn", "Zn", "Zn", "Te", "Te", "Te", "Te", "Te", "Te", "Zn", "Zn", "Zn", "Zn", "Te", "Zn", "Te", "Te", "Te", "Te", "Te", "Zn", "Zn", "Ni", "Ni", "Ni", "Ni", "Ni", "Ni", "Ni", "Ni", "Ni", "Ni", "Ni", "Ni", "Si", "Si", "Si", "Si", "Si", "Si", "Ni", "Ni", "Ni", "Ni", "Ni", "Ni", "Ni", "Ni", "Ni", "Ni", "Ni", "Ni", "Si", "Si", "Si", "Si", "Si", "Si", "Ni", "Ni", "Ni", "Ni", "Ni", "Ni", "Ni", "Ni", "Ni", "Ni", "Ni", "Ni", "Si", "Si", "Si", "Si", "Si", "Si", "Ni", "Ni", "Ni", "Ni", "Ni", "Ni", "Ni", "Ni", "Ni", "Ni", "Ni", "Ni", "Si", "Si", "Si", "Si", "Si", "Si", "Ni", "Ni", "Ni", "Ni", "Ni", "Ni", "Ni", "Ni", "Ni", "Ni", "Ni", "Ni", "Si", "Si", "Si", "Si", "Si", "Si", "Ni", "Ni", "Ni", "Ni", "Ni", "Ni", "Ni", "Ni", "Ni", "Ni", "Ni", "Ni", "Si", "Si", "Si", "Si", "Si", "Si", "Ni", "Ni", "Ni", "Ni", "Ni", "Ni"], "cartesian_positions_angstrom": [[-9.269, 12.057, -15.48], [-2.158, 10.627, -15.673], [-8.535, 16.984, -15.466], [0.72, 4.754, -15.534], [-2.744, 5.473, -15.632], [-5.589, 11.315, -15.496], [-3.623, 12.418, -14.992], [-4.388, 7.1, -15.055], [-0.785, 6.561, -15.047], [-7.216, 12.943, -14.781], [2.794, 5.494, -14.802], [-10.866, 13.616, -14.766], [-0.554, 8.833, -14.747], [-4.087, 9.34, -14.672], [-1.219, 3.43, -14.535], [-7.643, 10.323, -14.477], [-6.91, 15.24, -14.39], [2.382, 2.906, -14.387], [-6.045, 8.044, -13.739], [-2.496, 7.454, -13.782], [1.097, 6.48, -13.649], [-5.274, 13.363, -13.62], [-8.918, 13.903, -13.535], [0.361, 1.571, -13.52], [-2.952, 4.482, -13.525], [-2.18, 9.813, -13.489], [-5.708, 10.345, -13.325], [0.632, 3.979, -13.31], [-8.641, 16.282, -13.226], [-9.232, 11.402, -13.201], [-3.803, 11.31, -12.997], [-1.034, 5.504, -13.048], [-4.412, 6.129, -12.909], [-7.13, 11.991, -12.612], [-10.959, 12.716, -12.55], [2.642, 4.669, -12.541], [-0.541, 7.859, -12.317], [-4.14, 8.542, -12.248], [-7.699, 9.32, -12.111], [-1.428, 2.748, -12.017], [-6.954, 14.576, -11.969], [-10.728, 15.14, -11.829], [-6.215, 6.724, -11.31], [-2.566, 6.516, -11.355], [-6.629, 12.795, -10.112], [2.248, 4.31, -10.039], [-10.84, 13.018, -10.045], [-2.076, 4.329, -9.921], [-2.14, 8.735, -9.788], [-6.555, 8.777, -9.749], [-8.687, 12.989, -8.503], [-12.956, 12.959, -8.471], [0.108, 4.294, -8.457], [-4.509, 12.998, -8.444], [-4.219, 4.244, -8.339], [-4.314, 8.704, -8.256], [-8.69, 10.835, -6.91], [-8.644, 15.128, -6.913], [-4.318, 6.465, -6.879], [-4.346, 10.883, -6.842], [0.014, 2.146, -6.904], [0.021, 6.422, -6.863], [-2.162, 10.809, -5.35], [-6.486, 10.809, -5.35], [2.162, 6.486, -5.35], [-2.162, 6.486, -5.35], [-6.486, 15.133, -5.35], [2.162, 2.162, -5.35], [-6.486, 8.647, -3.822], [-6.486, 12.971, -3.822], [-2.162, 4.324, -3.822], [-2.162, 8.647, -3.822], [-10.809, 12.971, -3.822], [2.162, 4.324, -3.822], [0.0, 8.647, -2.293], [-4.324, 8.647, -2.293], [4.324, 4.324, -2.293], [0.0, 4.324, -2.293], [-4.324, 12.971, -2.293], [-8.647, 12.971, -2.293], [-4.324, 6.486, -0.764], [-4.324, 10.809, -0.764], [0.0, 2.162, -0.764], [0.0, 6.486, -0.764], [-8.647, 10.809, -0.764], [-8.647, 15.133, -0.764], [2.162, 6.486, 0.764], [-2.162, 6.486, 0.764], [-6.486, 15.133, 0.764], [2.162, 2.162, 0.764], [-2.162, 10.809, 0.764], [-6.486, 10.809, 0.764], [-2.162, 4.324, 2.293], [-2.162, 8.647, 2.293], [-10.809, 12.971, 2.293], [2.162, 4.324, 2.293], [-6.486, 8.647, 2.293], [-6.486, 12.971, 2.293], [4.324, 4.324, 3.822], [0.0, 4.324, 3.822], [-4.324, 12.971, 3.822], [-8.647, 12.971, 3.822], [0.0, 8.647, 3.822], [-4.324, 8.647, 3.822], [0.0, 2.162, 5.35], [0.0, 6.486, 5.35], [-8.647, 10.809, 5.35], [-8.647, 15.133, 5.35], [-4.324, 6.486, 5.35], [-4.324, 10.809, 5.35], [-6.496, 15.102, 6.806], [2.154, 2.309, 6.886], [-2.152, 10.817, 6.927], [-6.482, 10.636, 6.848], [2.192, 6.408, 6.95], [-2.15, 6.587, 6.892], [-10.937, 12.964, 8.252], [-6.621, 12.894, 8.263], [-6.343, 8.62, 8.496], [-2.288, 8.669, 8.48], [1.969, 4.33, 8.549], [-1.993, 4.399, 8.506], [-0.006, 8.448, 9.571], [-8.687, 8.752, 9.511], [-8.811, 12.912, 9.709], [-8.74, 17.039, 9.767], [-4.046, 10.71, 11.109], [-0.897, 4.539, 10.983], [-9.015, 10.759, 11.271], [-8.823, 14.914, 11.325], [0.82, 6.794, 11.616], [-2.887, 7.093, 11.894], [0.287, 1.431, 11.912], [-6.294, 7.746, 12.152], [-5.597, 12.624, 12.224], [-6.881, 14.71, 12.921], [-1.299, 3.15, 12.863], [-4.321, 8.991, 12.973], [-0.714, 8.238, 12.985], [2.35, 2.359, 13.051], [-7.791, 9.618, 13.143], [-1.1, 5.653, 13.288], [-7.408, 12.084, 13.665], [-4.647, 6.4, 13.584], [2.828, 4.88, 13.61], [-3.926, 11.422, 13.68], [-11.234, 12.916, 13.741], [0.661, 4.146, 13.916], [-3.057, 4.688, 13.97], [-5.912, 10.445, 14.147], [-2.314, 9.792, 14.05], [-9.517, 11.392, 14.152], [-8.755, 16.088, 14.123], [1.029, 6.637, 14.277], [-8.989, 13.824, 14.44], [-2.63, 7.54, 14.446], [-5.466, 13.37, 14.578], [0.34, 1.939, 14.525], [-6.214, 8.218, 14.544], [-1.292, 3.902, 15.233], [-7.061, 15.253, 15.406], [-4.199, 9.56, 15.414], [2.284, 3.228, 15.383], [-0.624, 8.893, 15.351], [-7.846, 10.389, 15.48], [-0.874, 6.594, 15.533], [-7.352, 13.023, 15.782], [-10.927, 13.957, 15.721], [2.752, 5.943, 15.655], [-3.776, 12.455, 15.77], [-4.489, 7.309, 15.715], [-5.755, 11.431, 16.386], [-2.208, 10.742, 16.344], [-9.424, 12.194, 16.433], [0.705, 5.005, 16.281], [-8.598, 17.228, 16.311], [-2.885, 5.676, 16.25], [-6.16, 8.946, 17.029], [-2.552, 8.212, 16.944], [-5.418, 13.976, 17.093], [0.367, 2.481, 17.007], [-9.028, 14.708, 16.996], [1.08, 7.49, 16.827], [-4.123, 9.874, 17.632], [-0.521, 9.151, 17.56], [-7.731, 10.629, 17.698], [2.394, 3.426, 17.609], [-7.005, 15.657, 17.637], [-1.226, 4.14, 17.494], [-4.568, 7.095, 17.962], [-0.946, 6.411, 17.848], [-3.839, 12.139, 18.015], [-11.023, 13.592, 17.987], [-7.444, 12.895, 18.043], [2.671, 5.679, 17.914], [-5.816, 10.786, 18.885], [-2.212, 10.083, 18.82], [-9.437, 11.56, 18.913], [0.671, 4.358, 18.781], [-8.697, 16.559, 18.852], [-2.93, 5.017, 18.731], [-6.254, 8.032, 19.207], [-2.646, 7.281, 19.114], [-5.536, 13.053, 19.266], [0.236, 1.526, 19.184], [-9.142, 13.838, 19.231], [0.961, 6.634, 19.062], [-4.21, 8.939, 19.806], [-0.626, 8.229, 19.731], [-7.857, 9.716, 19.874], [2.237, 2.494, 19.81], [-7.113, 14.742, 19.876], [-1.334, 3.189, 19.709], [-4.609, 6.429, 20.443], [-0.966, 5.691, 20.331], [-3.856, 11.508, 20.491], [-11.09, 12.942, 20.517], [-7.495, 12.246, 20.543], [2.634, 4.986, 20.442], [-5.913, 10.645, 21.139], [-2.293, 9.787, 21.06], [-9.506, 11.306, 21.178], [0.613, 4.042, 21.035], [-8.782, 16.316, 21.121], [-2.995, 4.768, 20.982], [-6.196, 8.378, 21.434], [-2.557, 7.511, 21.351], [-5.468, 13.364, 21.508], [0.312, 1.775, 21.458], [-9.084, 14.054, 21.502], [1.064, 6.796, 21.344], [-4.207, 9.716, 22.262], [-0.569, 8.826, 22.191], [-7.789, 10.408, 22.395], [2.288, 3.144, 22.341], [-7.088, 15.44, 22.388], [-1.3, 3.84, 22.198], [-4.473, 7.442, 22.558], [-0.852, 6.554, 22.488], [-3.737, 12.456, 22.692], [-10.985, 13.851, 22.758], [-7.372, 13.177, 22.755], [2.722, 5.888, 22.658], [-5.772, 11.564, 23.347], [-2.148, 10.8, 23.179], [-9.379, 12.232, 23.39], [0.698, 4.962, 23.273], [-8.659, 17.208, 23.372], [-2.922, 5.711, 23.157]]}}, {"contact_face": "(001)", "contact_strains_percent": [6.8, -4.1], "area_angstrom2": 112.2, "formula": "Ni104Si48Te48Zn49", "electron_barrier_eV": 1.41, "hole_barrier_eV": 0.54, "interface_energy_J_per_m2": 1.68, "rough_electron_barriers_at_the_semiconductors_upper_and_lower_faces_from_the_field_in_its_middle_eV": [1.67, 1.16], "k_mesh": [4, 2, 1], "largest_force_eV_per_angstrom": 0.048, "relaxation_settled": true, "thickest_mixed_layer_angstrom": 0.8, "contact_atoms": 152, "contact_atoms_over_3.6_angstrom_from_the_semiconductors": 96, "structure_from_the_learned_potential": {"lattice_angstrom": [[4.324, 8.647, 0.0], [-8.647, 8.647, 0.0], [1.071, 0.719, 38.946]], "species": ["Ni", "Ni", "Ni", "Ni", "Ni", "Ni", "Si", "Si", "Si", "Si", "Si", "Si", "Ni", "Ni", "Ni", "Ni", "Ni", "Ni", "Ni", "Ni", "Ni", "Ni", "Ni", "Ni", "Si", "Si", "Si", "Si", "Si", "Si", "Ni", "Ni", "Ni", "Ni", "Ni", "Ni", "Zn", "Zn", "Zn", "Zn", "Zn", "Zn", "Ni", "Zn", "Te", "Te", "Te", "Te", "Te", "Te", "Zn", "Zn", "Zn", "Zn", "Zn", "Zn", "Te", "Te", "Te", "Te", "Te", "Te", "Zn", "Zn", "Zn", "Zn", "Zn", "Zn", "Te", "Te", "Te", "Te", "Te", "Te", "Zn", "Zn", "Zn", "Zn", "Zn", "Zn", "Te", "Te", "Te", "Te", "Te", "Te", "Zn", "Zn", "Zn", "Zn", "Zn", "Zn", "Te", "Te", "Te", "Te", "Te", "Te", "Zn", "Zn", "Zn", "Zn", "Zn", "Zn", "Te", "Te", "Te", "Te", "Te", "Te", "Zn", "Zn", "Zn", "Zn", "Zn", "Zn", "Te", "Te", "Te", "Te", "Te", "Te", "Zn", "Zn", "Zn", "Zn", "Te", "Zn", "Te", "Te", "Te", "Te", "Te", "Ni", "Zn", "Ni", "Ni", "Ni", "Ni", "Ni", "Ni", "Ni", "Ni", "Ni", "Ni", "Ni", "Ni", "Si", "Si", "Si", "Si", "Si", "Si", "Ni", "Ni", "Ni", "Ni", "Ni", "Ni", "Ni", "Ni", "Ni", "Ni", "Ni", "Ni", "Si", "Si", "Si", "Si", "Si", "Si", "Ni", "Ni", "Ni", "Ni", "Ni", "Ni", "Ni", "Ni", "Ni", "Ni", "Ni", "Ni", "Si", "Si", "Si", "Si", "Si", "Si", "Ni", "Ni", "Ni", "Ni", "Ni", "Ni", "Ni", "Ni", "Ni", "Ni", "Ni", "Ni", "Si", "Si", "Si", "Si", "Si", "Si", "Ni", "Ni", "Ni", "Ni", "Ni", "Ni", "Ni", "Ni", "Ni", "Ni", "Ni", "Ni", "Si", "Si", "Si", "Si", "Si", "Si", "Ni", "Ni", "Ni", "Ni", "Ni", "Ni", "Ni", "Ni", "Ni", "Ni", "Ni", "Ni", "Si", "Si", "Si", "Si", "Si", "Si", "Ni", "Ni", "Ni", "Ni", "Ni", "Ni"], "cartesian_positions_angstrom": [[-1.355, 11.83, -15.636], [-5.024, 13.238, -15.607], [-7.192, 8.911, -15.598], [2.188, 10.344, -15.59], [-0.035, 6.037, -15.551], [-3.598, 7.508, -15.492], [0.88, 12.171, -14.817], [0.051, 2.007, -14.822], [-5.021, 9.194, -14.696], [-2.812, 13.49, -14.71], [2.183, 6.228, -14.704], [-1.419, 7.794, -14.687], [-0.276, 9.81, -14.62], [-3.926, 11.267, -14.511], [3.204, 8.288, -14.479], [-6.097, 6.913, -14.451], [1.06, 4.041, -14.436], [-2.44, 5.569, -14.39], [-6.618, 10.5, -13.608], [-0.728, 13.444, -13.614], [0.649, 7.606, -13.612], [-4.395, 14.758, -13.536], [-1.463, 3.358, -13.521], [-3.048, 9.131, -13.468], [-1.798, 11.21, -13.498], [-7.701, 8.241, -13.417], [1.73, 9.731, -13.409], [-5.472, 12.618, -13.396], [-0.394, 5.495, -13.249], [-4.048, 6.936, -13.243], [0.368, 11.402, -12.742], [-0.397, 1.25, -12.716], [-5.61, 8.458, -12.526], [-3.259, 12.698, -12.526], [1.784, 5.519, -12.5], [-1.834, 7.127, -12.475], [-0.516, 9.193, -12.184], [-2.998, 4.899, -12.087], [2.835, 7.622, -12.088], [-4.635, 10.595, -12.048], [0.708, 3.246, -11.982], [-2.226, 14.886, -11.944], [-2.322, 10.675, -11.403], [-1.87, 2.485, -11.18], [-2.061, 8.478, -10.108], [-6.27, 8.478, -10.058], [1.971, 4.579, -10.049], [-2.349, 12.829, -10.048], [2.359, 8.834, -9.827], [-2.287, 4.534, -9.622], [-4.481, 12.952, -8.497], [0.035, 8.622, -8.474], [-8.418, 8.656, -8.428], [-4.269, 8.576, -8.431], [-0.206, 12.931, -8.346], [0.041, 4.418, -8.323], [0.035, 2.184, -6.897], [0.007, 6.558, -6.831], [-0.03, 10.76, -6.892], [-4.339, 6.465, -6.852], [-4.326, 10.784, -6.942], [-4.315, 15.115, -6.918], [-6.486, 6.486, -5.35], [-6.486, 10.809, -5.35], [2.162, 6.486, -5.35], [-2.162, 2.162, -5.35], [-2.162, 6.486, -5.35], [-2.162, 10.809, -5.35], [-6.486, 8.647, -3.822], [-6.486, 12.971, -3.822], [2.162, 8.647, -3.822], [-2.162, 4.324, -3.822], [-2.162, 8.647, -3.822], [-2.162, 12.971, -3.822], [-4.324, 4.324, -2.293], [-4.324, 8.647, -2.293], [-4.324, 12.971, -2.293], [4.324, 8.647, -2.293], [0.0, 4.324, -2.293], [0.0, 8.647, -2.293], [-4.324, 6.486, -0.764], [-4.324, 10.809, -0.764], [-4.324, 15.133, -0.764], [0.0, 2.162, -0.764], [0.0, 6.486, -0.764], [0.0, 10.809, -0.764], [-2.162, 2.162, 0.764], [-2.162, 6.486, 0.764], [-2.162, 10.809, 0.764], [-6.486, 6.486, 0.764], [-6.486, 10.809, 0.764], [2.162, 6.486, 0.764], [-2.162, 4.324, 2.293], [-2.162, 8.647, 2.293], [-2.162, 12.971, 2.293], [-6.486, 8.647, 2.293], [-6.486, 12.971, 2.293], [2.162, 8.647, 2.293], [4.324, 8.647, 3.822], [0.0, 4.324, 3.822], [0.0, 8.647, 3.822], [0.0, 12.971, 3.822], [-4.324, 8.647, 3.822], [-4.324, 12.971, 3.822], [0.0, 2.162, 5.35], [0.0, 6.486, 5.35], [0.0, 10.809, 5.35], [-4.324, 6.486, 5.35], [-4.324, 10.809, 5.35], [-4.324, 15.133, 5.35], [-6.488, 6.518, 6.864], [-6.501, 10.736, 6.893], [2.11, 6.615, 6.911], [2.118, 10.72, 6.997], [-2.148, 6.42, 6.899], [-2.143, 10.893, 6.828], [-1.817, 13.021, 8.308], [-1.88, 8.68, 8.298], [-1.869, 4.309, 8.43], [2.056, 4.309, 8.361], [2.072, 8.619, 8.585], [-6.656, 8.595, 8.534], [-4.182, 13.15, 9.137], [-4.224, 8.853, 9.212], [-0.091, 8.78, 10.43], [-2.816, 4.63, 10.776], [-4.443, 10.93, 10.809], [-7.018, 11.761, 10.849], [-4.014, 14.784, 11.351], [0.53, 6.087, 11.456], [-0.88, 11.799, 11.516], [-3.354, 7.236, 11.528], [2.796, 10.176, 11.566], [-0.574, 3.866, 11.679], [-6.821, 8.592, 11.733], [-1.026, 7.802, 12.552], [-4.56, 9.247, 12.684], [2.621, 6.328, 12.81], [-2.995, 3.384, 12.818], [-2.347, 13.604, 12.836], [0.663, 1.938, 12.806], [0.331, 9.811, 12.922], [-3.25, 11.335, 13.034], [3.998, 8.358, 13.085], [-1.876, 5.545, 13.098], [-5.319, 6.992, 13.199], [1.647, 4.129, 13.144], [-1.909, 9.613, 13.734], [-5.544, 11.09, 13.761], [1.695, 8.148, 13.863], [-4.047, 5.21, 13.888], [-0.505, 3.766, 13.933], [-3.23, 15.387, 14.031], [-4.579, 13.328, 14.026], [0.472, 6.155, 14.044], [-0.948, 11.866, 14.059], [-1.648, 1.701, 14.116], [-3.01, 7.592, 14.119], [-6.622, 8.984, 14.156], [-0.323, 8.4, 14.961], [-3.877, 9.872, 15.01], [3.396, 6.987, 15.087], [-1.622, 14.177, 15.143], [-2.416, 4.048, 15.117], [1.207, 2.618, 15.113], [0.689, 10.654, 15.168], [-2.903, 12.183, 15.175], [0.038, 0.591, 15.241], [2.171, 4.99, 15.208], [-1.43, 6.352, 15.26], [-4.96, 7.843, 15.317], [-3.602, 6.045, 16.105], [-1.493, 10.375, 16.024], [-5.069, 11.834, 16.053], [-7.173, 7.51, 16.185], [-0.004, 4.61, 16.068], [2.122, 8.928, 16.085], [-0.359, 12.513, 16.466], [-2.552, 8.216, 16.496], [-6.106, 9.661, 16.532], [-3.955, 13.985, 16.459], [-1.071, 2.426, 16.476], [1.046, 6.775, 16.451], [-2.497, 4.191, 17.364], [-0.341, 8.532, 17.269], [-3.924, 9.974, 17.308], [-1.776, 14.278, 17.393], [1.116, 2.754, 17.362], [3.249, 7.069, 17.35], [0.806, 10.57, 17.506], [-1.355, 6.238, 17.547], [-4.941, 7.67, 17.588], [-2.79, 12.016, 17.502], [0.075, 0.462, 17.549], [2.251, 4.807, 17.514], [-4.108, 5.422, 18.498], [-1.943, 9.759, 18.448], [-5.532, 11.201, 18.474], [-3.424, 15.502, 18.514], [-0.506, 3.984, 18.47], [1.627, 8.308, 18.455], [-0.81, 11.804, 18.666], [-2.954, 7.476, 18.711], [-6.576, 8.9, 18.691], [-4.409, 13.242, 18.663], [-1.542, 1.7, 18.67], [0.633, 6.03, 18.681], [-2.937, 3.441, 19.519], [-0.757, 7.778, 19.499], [-4.371, 9.211, 19.528], [-2.23, 13.533, 19.539], [0.658, 1.989, 19.508], [2.806, 6.326, 19.518], [0.298, 9.935, 19.905], [-1.848, 5.618, 19.951], [-5.455, 7.04, 19.966], [-3.297, 11.371, 19.923], [3.898, 8.475, 19.95], [1.748, 4.158, 19.928], [-4.05, 5.309, 20.785], [-1.884, 9.648, 20.758], [-5.487, 11.05, 20.768], [-3.344, 15.382, 20.809], [-0.442, 3.867, 20.756], [1.685, 8.178, 20.75], [-0.896, 11.904, 20.962], [-2.998, 7.609, 21.012], [-6.646, 9.002, 20.977], [-4.513, 13.334, 20.964], [-1.58, 1.811, 20.961], [0.554, 6.132, 20.993], [-2.424, 4.061, 21.882], [-0.295, 8.4, 21.928], [-3.855, 9.841, 21.94], [-1.714, 14.153, 21.934], [1.154, 2.605, 21.871], [3.297, 6.927, 21.924], [0.735, 10.662, 22.061], [-1.411, 6.359, 22.198], [-5.017, 7.798, 22.158], [-2.88, 12.11, 22.121], [0.022, 0.561, 22.144], [2.157, 4.895, 22.163], [-3.609, 6.085, 22.939], [-1.463, 10.392, 22.993], [-5.101, 11.821, 22.954], [-7.236, 7.486, 22.991], [-0.06, 4.602, 22.967], [2.129, 8.913, 22.918]]}, "structure_relaxed_in_r2scan": {"lattice_angstrom": [[4.324, 8.647, 0.0], [-8.647, 8.647, 0.0], [1.072, 0.716, 38.946]], "species": ["Ni", "Ni", "Ni", "Ni", "Ni", "Ni", "Si", "Si", "Si", "Si", "Si", "Si", "Ni", "Ni", "Ni", "Ni", "Ni", "Ni", "Ni", "Ni", "Ni", "Ni", "Ni", "Ni", "Si", "Si", "Si", "Si", "Si", "Si", "Ni", "Ni", "Ni", "Ni", "Ni", "Ni", "Zn", "Zn", "Zn", "Zn", "Zn", "Zn", "Ni", "Zn", "Te", "Te", "Te", "Te", "Te", "Te", "Zn", "Zn", "Zn", "Zn", "Zn", "Zn", "Te", "Te", "Te", "Te", "Te", "Te", "Zn", "Zn", "Zn", "Zn", "Zn", "Zn", "Te", "Te", "Te", "Te", "Te", "Te", "Zn", "Zn", "Zn", "Zn", "Zn", "Zn", "Te", "Te", "Te", "Te", "Te", "Te", "Zn", "Zn", "Zn", "Zn", "Zn", "Zn", "Te", "Te", "Te", "Te", "Te", "Te", "Zn", "Zn", "Zn", "Zn", "Zn", "Zn", "Te", "Te", "Te", "Te", "Te", "Te", "Zn", "Zn", "Zn", "Zn", "Zn", "Zn", "Te", "Te", "Te", "Te", "Te", "Te", "Zn", "Zn", "Zn", "Zn", "Te", "Zn", "Te", "Te", "Te", "Te", "Te", "Ni", "Zn", "Ni", "Ni", "Ni", "Ni", "Ni", "Ni", "Ni", "Ni", "Ni", "Ni", "Ni", "Ni", "Si", "Si", "Si", "Si", "Si", "Si", "Ni", "Ni", "Ni", "Ni", "Ni", "Ni", "Ni", "Ni", "Ni", "Ni", "Ni", "Ni", "Si", "Si", "Si", "Si", "Si", "Si", "Ni", "Ni", "Ni", "Ni", "Ni", "Ni", "Ni", "Ni", "Ni", "Ni", "Ni", "Ni", "Si", "Si", "Si", "Si", "Si", "Si", "Ni", "Ni", "Ni", "Ni", "Ni", "Ni", "Ni", "Ni", "Ni", "Ni", "Ni", "Ni", "Si", "Si", "Si", "Si", "Si", "Si", "Ni", "Ni", "Ni", "Ni", "Ni", "Ni", "Ni", "Ni", "Ni", "Ni", "Ni", "Ni", "Si", "Si", "Si", "Si", "Si", "Si", "Ni", "Ni", "Ni", "Ni", "Ni", "Ni", "Ni", "Ni", "Ni", "Ni", "Ni", "Ni", "Si", "Si", "Si", "Si", "Si", "Si", "Ni", "Ni", "Ni", "Ni", "Ni", "Ni"], "cartesian_positions_angstrom": [[-1.348, 11.83, -15.601], [-5.03, 13.23, -15.578], [-7.21, 8.91, -15.586], [2.165, 10.343, -15.567], [-0.055, 6.037, -15.539], [-3.623, 7.514, -15.469], [0.891, 12.206, -14.838], [0.05, 2.037, -14.842], [-5.03, 9.212, -14.716], [-2.808, 13.496, -14.722], [2.182, 6.244, -14.725], [-1.421, 7.804, -14.703], [-0.279, 9.79, -14.605], [-3.936, 11.271, -14.49], [3.198, 8.289, -14.47], [-6.119, 6.911, -14.434], [1.056, 4.064, -14.433], [-2.44, 5.589, -14.381], [-6.612, 10.497, -13.625], [-0.72, 13.445, -13.619], [0.661, 7.612, -13.613], [-4.386, 14.758, -13.544], [-1.456, 3.364, -13.535], [-3.056, 9.125, -13.489], [-1.801, 11.2, -13.477], [-7.709, 8.249, -13.412], [1.735, 9.726, -13.4], [-5.484, 12.61, -13.377], [-0.395, 5.498, -13.24], [-4.051, 6.932, -13.233], [0.391, 11.412, -12.768], [-0.384, 1.274, -12.738], [-5.599, 8.457, -12.528], [-3.261, 12.71, -12.521], [1.785, 5.533, -12.519], [-1.819, 7.15, -12.498], [-0.494, 9.211, -12.17], [-2.974, 4.911, -12.085], [2.846, 7.618, -12.074], [-4.631, 10.592, -12.043], [0.74, 3.244, -11.991], [-2.242, 14.89, -11.926], [-2.335, 10.662, -11.392], [-1.926, 2.45, -11.189], [-2.053, 8.468, -10.125], [-6.266, 8.428, -10.057], [1.96, 4.583, -10.054], [-2.372, 12.816, -10.056], [2.35, 8.82, -9.823], [-2.29, 4.507, -9.623], [-4.487, 12.955, -8.503], [0.021, 8.623, -8.478], [-8.422, 8.649, -8.424], [-4.257, 8.573, -8.432], [-0.209, 12.922, -8.355], [0.037, 4.408, -8.319], [0.041, 2.177, -6.894], [0.004, 6.552, -6.831], [-0.038, 10.758, -6.893], [-4.34, 6.459, -6.857], [-4.33, 10.784, -6.948], [-4.315, 15.109, -6.917], [-6.486, 6.486, -5.35], [-6.486, 10.809, -5.35], [2.162, 6.486, -5.35], [-2.162, 2.162, -5.35], [-2.162, 6.486, -5.35], [-2.162, 10.809, -5.35], [-6.486, 8.647, -3.822], [-6.486, 12.971, -3.822], [2.162, 8.647, -3.822], [-2.162, 4.324, -3.822], [-2.162, 8.647, -3.822], [-2.162, 12.971, -3.822], [-4.324, 4.324, -2.293], [-4.324, 8.647, -2.293], [-4.324, 12.971, -2.293], [4.324, 8.647, -2.293], [0.0, 4.324, -2.293], [0.0, 8.647, -2.293], [-4.324, 6.486, -0.764], [-4.324, 10.809, -0.764], [-4.324, 15.133, -0.764], [0.0, 2.162, -0.764], [0.0, 6.486, -0.764], [0.0, 10.809, -0.764], [-2.162, 2.162, 0.764], [-2.162, 6.486, 0.764], [-2.162, 10.809, 0.764], [-6.486, 6.486, 0.764], [-6.486, 10.809, 0.764], [2.162, 6.486, 0.764], [-2.162, 4.324, 2.293], [-2.162, 8.647, 2.293], [-2.162, 12.971, 2.293], [-6.486, 8.647, 2.293], [-6.486, 12.971, 2.293], [2.162, 8.647, 2.293], [4.324, 8.647, 3.822], [0.0, 4.324, 3.822], [0.0, 8.647, 3.822], [0.0, 12.971, 3.822], [-4.324, 8.647, 3.822], [-4.324, 12.971, 3.822], [0.0, 2.162, 5.35], [0.0, 6.486, 5.35], [0.0, 10.809, 5.35], [-4.324, 6.486, 5.35], [-4.324, 10.809, 5.35], [-4.324, 15.133, 5.35], [-6.492, 6.52, 6.858], [-6.5, 10.73, 6.89], [2.106, 6.639, 6.905], [2.117, 10.714, 7.004], [-2.15, 6.422, 6.889], [-2.146, 10.905, 6.824], [-1.806, 13.03, 8.307], [-1.915, 8.686, 8.298], [-1.867, 4.317, 8.422], [2.046, 4.298, 8.353], [2.053, 8.618, 8.598], [-6.701, 8.587, 8.547], [-4.18, 13.14, 9.103], [-4.264, 8.874, 9.188], [-0.13, 8.82, 10.441], [-2.78, 4.611, 10.785], [-4.434, 10.935, 10.814], [-6.995, 11.793, 10.837], [-4.052, 14.731, 11.408], [0.523, 6.093, 11.469], [-0.827, 11.783, 11.493], [-3.333, 7.226, 11.548], [2.847, 10.16, 11.573], [-0.561, 3.86, 11.693], [-6.778, 8.593, 11.726], [-1.028, 7.82, 12.555], [-4.54, 9.259, 12.686], [2.593, 6.348, 12.843], [-2.969, 3.385, 12.842], [-2.315, 13.598, 12.848], [0.703, 1.93, 12.797], [0.337, 9.818, 12.94], [-3.272, 11.344, 13.069], [4.051, 8.332, 13.08], [-1.868, 5.554, 13.114], [-5.292, 6.994, 13.221], [1.651, 4.123, 13.17], [-1.926, 9.606, 13.729], [-5.546, 11.073, 13.783], [1.688, 8.14, 13.882], [-4.043, 5.178, 13.896], [-0.517, 3.744, 13.931], [-3.19, 15.358, 14.043], [-4.58, 13.334, 13.983], [0.452, 6.132, 14.054], [-0.957, 11.828, 14.029], [-1.632, 1.662, 14.114], [-2.99, 7.584, 14.127], [-6.595, 8.98, 14.176], [-0.325, 8.408, 14.96], [-3.897, 9.854, 15.019], [3.448, 7.008, 15.083], [-1.599, 14.161, 15.147], [-2.399, 4.064, 15.131], [1.203, 2.613, 15.111], [0.703, 10.687, 15.18], [-2.891, 12.213, 15.189], [0.057, 0.606, 15.25], [2.186, 5.036, 15.215], [-1.418, 6.376, 15.303], [-4.944, 7.844, 15.337], [-3.607, 6.045, 16.097], [-1.516, 10.372, 15.994], [-5.073, 11.846, 16.02], [-7.159, 7.51, 16.176], [0.001, 4.605, 16.055], [2.108, 8.919, 16.065], [-0.367, 12.498, 16.5], [-2.559, 8.204, 16.536], [-6.107, 9.67, 16.563], [-3.952, 13.988, 16.472], [-1.077, 2.417, 16.502], [1.035, 6.773, 16.477], [-2.487, 4.202, 17.356], [-0.328, 8.556, 17.255], [-3.899, 10.01, 17.3], [-1.754, 14.313, 17.386], [1.142, 2.794, 17.348], [3.261, 7.091, 17.342], [0.807, 10.568, 17.518], [-1.367, 6.232, 17.577], [-4.943, 7.687, 17.602], [-2.791, 12.034, 17.512], [0.073, 0.465, 17.546], [2.263, 4.828, 17.513], [-4.096, 5.412, 18.488], [-1.922, 9.762, 18.437], [-5.503, 11.215, 18.465], [-3.412, 15.502, 18.511], [-0.5, 3.974, 18.459], [1.633, 8.301, 18.45], [-0.814, 11.777, 18.699], [-2.966, 7.449, 18.734], [-6.584, 8.877, 18.708], [-4.408, 13.235, 18.678], [-1.55, 1.666, 18.694], [0.625, 5.997, 18.69], [-2.912, 3.444, 19.499], [-0.739, 7.787, 19.476], [-4.351, 9.226, 19.499], [-2.21, 13.543, 19.519], [0.678, 1.997, 19.468], [2.816, 6.332, 19.496], [0.318, 9.941, 19.946], [-1.836, 5.629, 19.99], [-5.428, 7.049, 20.002], [-3.281, 11.383, 19.961], [3.913, 8.479, 19.972], [1.758, 4.165, 19.948], [-4.07, 5.27, 20.767], [-1.894, 9.625, 20.741], [-5.516, 11.009, 20.747], [-3.356, 15.341, 20.795], [-0.461, 3.834, 20.733], [1.677, 8.149, 20.736], [-0.899, 11.897, 20.989], [-2.995, 7.609, 21.019], [-6.659, 8.982, 20.983], [-4.52, 13.323, 20.971], [-1.575, 1.8, 20.978], [0.553, 6.129, 20.992], [-2.432, 4.082, 21.871], [-0.295, 8.421, 21.925], [-3.865, 9.862, 21.929], [-1.712, 14.169, 21.939], [1.13, 2.606, 21.854], [3.291, 6.929, 21.918], [0.757, 10.706, 22.092], [-1.396, 6.402, 22.224], [-5.003, 7.837, 22.183], [-2.871, 12.146, 22.151], [0.023, 0.584, 22.167], [2.155, 4.92, 22.178], [-3.621, 6.088, 22.915], [-1.479, 10.395, 22.971], [-5.127, 11.823, 22.923], [-7.263, 7.482, 22.963], [-0.076, 4.598, 22.936], [2.114, 8.902, 22.897]]}}, {"contact_face": "(001)", "contact_strains_percent": [6.2, -3.5], "area_angstrom2": 112.2, "formula": "Ni101Si48Te48Zn54", "electron_barrier_eV": 1.34, "hole_barrier_eV": 0.62, "interface_energy_J_per_m2": 1.59, "rough_electron_barriers_at_the_semiconductors_upper_and_lower_faces_from_the_field_in_its_middle_eV": [1.53, 1.16], "k_mesh": [4, 2, 1], "largest_force_eV_per_angstrom": 0.067, "relaxation_settled": true, "thickest_mixed_layer_angstrom": 0.0, "contact_atoms": 149, "contact_atoms_over_3.6_angstrom_from_the_semiconductors": 98, "structure_from_the_learned_potential": {"lattice_angstrom": [[8.647, 0.0, 0.0], [0.0, 12.971, 0.0], [1.694, 1.557, 40.231]], "species": ["Ni", "Ni", "Ni", "Ni", "Ni", "Ni", "Si", "Si", "Si", "Si", "Si", "Si", "Ni", "Ni", "Ni", "Ni", "Ni", "Ni", "Ni", "Ni", "Ni", "Ni", "Ni", "Ni", "Si", "Si", "Si", "Si", "Si", "Si", "Ni", "Ni", "Ni", "Ni", "Ni", "Ni", "Ni", "Zn", "Zn", "Zn", "Zn", "Zn", "Zn", "Te", "Te", "Te", "Te", "Te", "Te", "Zn", "Zn", "Zn", "Zn", "Zn", "Zn", "Te", "Te", "Te", "Te", "Te", "Te", "Zn", "Zn", "Zn", "Zn", "Zn", "Zn", "Te", "Te", "Te", "Te", "Te", "Te", "Zn", "Zn", "Zn", "Zn", "Zn", "Zn", "Te", "Te", "Te", "Te", "Te", "Te", "Zn", "Zn", "Zn", "Zn", "Zn", "Zn", "Te", "Te", "Te", "Te", "Te", "Te", "Zn", "Zn", "Zn", "Zn", "Zn", "Zn", "Te", "Te", "Te", "Te", "Te", "Te", "Zn", "Zn", "Zn", "Zn", "Zn", "Zn", "Te", "Te", "Te", "Te", "Te", "Te", "Zn", "Zn", "Zn", "Zn", "Zn", "Te", "Te", "Te", "Te", "Te", "Zn", "Te", "Zn", "Zn", "Zn", "Zn", "Zn", "Zn", "Ni", "Ni", "Ni", "Ni", "Ni", "Ni", "Ni", "Ni", "Ni", "Ni", "Si", "Si", "Si", "Si", "Si", "Si", "Ni", "Ni", "Ni", "Ni", "Ni", "Ni", "Ni", "Ni", "Ni", "Ni", "Ni", "Ni", "Si", "Si", "Si", "Si", "Si", "Si", "Ni", "Ni", "Ni", "Ni", "Ni", "Ni", "Ni", "Ni", "Ni", "Ni", "Ni", "Ni", "Si", "Si", "Si", "Si", "Si", "Si", "Ni", "Ni", "Ni", "Ni", "Ni", "Ni", "Ni", "Ni", "Ni", "Ni", "Ni", "Ni", "Si", "Si", "Si", "Si", "Si", "Si", "Ni", "Ni", "Ni", "Ni", "Ni", "Ni", "Ni", "Ni", "Ni", "Ni", "Ni", "Ni", "Si", "Si", "Si", "Si", "Si", "Si", "Ni", "Ni", "Ni", "Ni", "Ni", "Ni", "Ni", "Ni", "Ni", "Ni", "Ni", "Ni", "Si", "Si", "Si", "Si", "Si", "Si", "Ni", "Ni", "Ni", "Ni", "Ni", "Ni"], "cartesian_positions_angstrom": [[7.981, 2.673, -15.56], [5.114, 11.486, -15.518], [8.127, 9.2, -15.512], [4.994, 5.023, -15.488], [2.316, 7.176, -15.393], [2.252, 0.647, -15.328], [2.683, 4.851, -15.013], [8.669, 6.85, -15.0], [8.662, 0.438, -14.81], [2.882, 11.452, -14.825], [5.867, 2.898, -14.721], [5.955, 9.468, -14.679], [4.769, 7.523, -14.633], [1.574, 2.976, -14.482], [7.3, 5.026, -14.473], [4.663, 0.948, -14.409], [1.738, 9.543, -14.397], [7.316, 11.493, -14.376], [4.021, 3.575, -13.639], [7.073, 7.718, -13.694], [6.965, 1.215, -13.548], [0.951, 11.722, -13.53], [4.09, 10.108, -13.486], [0.902, 5.214, -13.544], [8.324, 3.188, -13.274], [5.478, 5.8, -13.259], [2.94, 1.652, -13.243], [5.385, 12.1, -13.218], [8.426, 9.711, -13.216], [3.051, 8.133, -13.238], [3.263, 5.948, -13.156], [0.831, 7.643, -13.04], [0.777, 1.172, -12.738], [3.176, 12.481, -12.773], [6.291, 3.783, -12.554], [6.36, 10.08, -12.439], [5.076, 7.832, -12.248], [2.136, 3.675, -12.086], [7.743, 12.222, -12.018], [7.735, 6.039, -11.982], [2.194, 10.437, -11.772], [7.202, 1.959, -11.216], [1.722, 6.305, -11.259], [2.22, 12.944, -10.251], [6.234, 8.761, -10.181], [6.618, 4.382, -10.003], [1.947, 8.611, -9.887], [6.61, 12.921, -9.719], [2.212, 4.297, -9.62], [4.22, 8.73, -8.481], [4.206, 12.994, -8.488], [8.376, 8.63, -8.513], [0.212, 12.873, -8.408], [4.504, 4.388, -8.345], [8.628, 4.253, -8.264], [4.353, 2.168, -6.906], [4.338, 6.571, -6.893], [4.296, 10.858, -6.899], [0.027, 2.067, -6.847], [-0.042, 6.503, -6.896], [8.641, 10.734, -6.882], [6.486, 10.809, -5.35], [6.486, 2.162, -5.35], [6.486, 6.486, -5.35], [2.162, 10.809, -5.35], [2.162, 2.162, -5.35], [2.162, 6.486, -5.35], [6.486, 12.971, -3.822], [6.486, 4.324, -3.822], [6.486, 8.647, -3.822], [2.162, 12.971, -3.822], [2.162, 4.324, -3.822], [2.162, 8.647, -3.822], [0.0, 8.647, -2.293], [0.0, 0.0, -2.293], [0.0, 4.324, -2.293], [4.324, 8.647, -2.293], [4.324, 0.0, -2.293], [4.324, 4.324, -2.293], [0.0, 10.809, -0.764], [0.0, 2.162, -0.764], [0.0, 6.486, -0.764], [4.324, 10.809, -0.764], [4.324, 2.162, -0.764], [4.324, 6.486, -0.764], [2.162, 6.486, 0.764], [2.162, 10.809, 0.764], [2.162, 2.162, 0.764], [6.486, 6.486, 0.764], [6.486, 10.809, 0.764], [6.486, 2.162, 0.764], [2.162, 8.647, 2.293], [2.162, 12.971, 2.293], [2.162, 4.324, 2.293], [6.486, 8.647, 2.293], [6.486, 12.971, 2.293], [6.486, 4.324, 2.293], [4.324, 4.324, 3.822], [4.324, 8.647, 3.822], [4.324, 0.0, 3.822], [8.647, 4.324, 3.822], [8.647, 8.647, 3.822], [8.647, 0.0, 3.822], [4.324, 6.486, 5.35], [4.324, 10.809, 5.35], [4.324, 2.162, 5.35], [8.647, 6.486, 5.35], [8.647, 10.809, 5.35], [8.647, 2.162, 5.35], [6.477, 2.043, 6.865], [6.481, 6.479, 6.892], [6.48, 10.966, 6.909], [2.173, 2.064, 6.884], [2.164, 6.436, 6.88], [2.156, 10.925, 6.839], [2.434, 12.951, 8.415], [2.054, 8.676, 8.294], [6.364, 0.064, 8.54], [6.37, 8.689, 8.38], [6.514, 4.248, 8.41], [2.278, 4.276, 8.455], [0.118, 0.013, 9.484], [8.569, 8.629, 9.822], [0.041, 4.144, 9.87], [4.155, 8.576, 9.832], [4.46, 4.423, 10.032], [8.322, 10.936, 11.24], [-0.052, 6.424, 11.249], [3.77, 10.844, 11.353], [0.642, 2.037, 11.397], [4.17, 6.564, 11.542], [5.989, 12.036, 12.214], [4.711, 2.687, 12.429], [1.688, 11.733, 12.891], [7.357, 1.204, 12.907], [1.837, 5.964, 13.005], [5.029, 9.399, 13.116], [7.36, 7.581, 13.183], [2.126, 3.184, 13.534], [7.98, 11.612, 13.741], [5.168, 0.656, 13.821], [5.061, 7.116, 13.831], [2.473, 9.474, 13.888], [3.863, 11.49, 14.264], [0.84, 0.808, 14.192], [6.335, 3.052, 14.364], [3.507, 5.218, 14.624], [6.826, 9.361, 14.746], [0.8, 7.459, 14.798], [0.373, 9.685, 14.765], [2.993, 0.586, 14.832], [5.767, 5.178, 14.826], [6.017, 11.557, 14.915], [3.038, 7.468, 14.895], [8.488, 2.775, 14.946], [1.147, 4.738, 15.184], [4.064, 2.666, 15.128], [1.581, 11.568, 15.29], [7.217, 0.662, 15.292], [4.426, 9.248, 15.446], [7.059, 6.926, 15.447], [1.782, 2.231, 16.041], [7.485, 4.45, 16.113], [4.836, 0.119, 16.172], [7.906, 11.18, 16.187], [4.736, 6.732, 16.262], [2.094, 9.092, 16.255], [3.388, 10.952, 16.517], [5.958, 2.152, 16.461], [0.419, 13.129, 16.468], [0.124, 6.268, 16.616], [2.931, 4.16, 16.532], [6.065, 8.491, 16.734], [2.375, 6.485, 17.025], [2.567, 13.019, 17.214], [8.351, 8.701, 17.01], [5.188, 4.313, 17.073], [8.188, 2.188, 17.229], [5.592, 10.788, 17.17], [0.884, 4.33, 17.776], [1.23, 10.859, 17.84], [6.704, 6.46, 18.006], [3.874, 2.173, 17.657], [6.895, 12.992, 17.741], [4.014, 8.652, 18.026], [1.726, 8.556, 18.362], [1.694, 2.2, 18.395], [7.665, 10.872, 18.421], [4.429, 6.291, 18.403], [7.306, 4.205, 18.4], [4.725, 13.088, 18.45], [0.417, 6.712, 18.792], [0.513, 0.208, 18.777], [6.387, 8.984, 18.852], [3.172, 4.398, 18.776], [6.126, 2.254, 18.764], [3.527, 11.142, 18.784], [2.703, 6.944, 19.629], [2.857, 0.654, 19.647], [8.68, 9.235, 19.645], [5.505, 4.73, 19.652], [8.501, 2.701, 19.671], [5.854, 11.496, 19.666], [1.41, 5.063, 20.016], [1.67, 11.64, 20.015], [7.371, 7.376, 20.086], [4.295, 2.803, 19.987], [7.313, 0.712, 19.994], [4.615, 9.602, 20.07], [2.359, 9.412, 20.518], [2.132, 2.898, 20.682], [8.1, 11.566, 20.699], [5.078, 7.255, 20.471], [7.827, 5.085, 20.564], [5.127, 0.758, 20.712], [0.754, 7.222, 21.407], [0.804, 0.726, 21.273], [6.663, 9.432, 21.353], [3.528, 5.09, 21.29], [6.476, 2.905, 21.241], [3.766, 11.592, 21.3], [3.027, 7.375, 21.788], [2.994, 0.762, 21.923], [0.265, 9.522, 21.867], [5.754, 5.04, 21.899], [0.014, 2.795, 21.96], [5.971, 11.633, 21.966], [1.215, 4.75, 22.233], [1.476, 11.423, 22.282], [7.032, 6.939, 22.234], [4.227, 2.725, 22.295], [7.177, 0.634, 22.28], [4.329, 9.246, 22.264], [2.041, 8.935, 23.082], [1.9, 2.312, 23.172], [7.746, 10.965, 23.219], [4.726, 6.723, 23.052], [7.532, 4.366, 23.162], [4.814, 0.259, 23.169], [0.107, 6.262, 23.516], [0.296, 12.924, 23.537], [6.083, 8.616, 23.478], [3.098, 4.288, 23.471], [6.065, 2.212, 23.538], [3.276, 10.836, 23.543], [2.361, 6.501, 23.943], [2.497, 12.99, 24.157], [8.371, 8.522, 23.94], [5.297, 4.35, 24.174], [8.285, 2.098, 24.213], [5.45, 10.908, 24.178]]}, "structure_relaxed_in_r2scan": {"lattice_angstrom": [[8.647, 0.0, 0.0], [0.0, 12.971, 0.0], [1.683, 1.526, 40.216]], "species": ["Ni", "Ni", "Ni", "Ni", "Ni", "Ni", "Si", "Si", "Si", "Si", "Si", "Si", "Ni", "Ni", "Ni", "Ni", "Ni", "Ni", "Ni", "Ni", "Ni", "Ni", "Ni", "Ni", "Si", "Si", "Si", "Si", "Si", "Si", "Ni", "Ni", "Ni", "Ni", "Ni", "Ni", "Ni", "Zn", "Zn", "Zn", "Zn", "Zn", "Zn", "Te", "Te", "Te", "Te", "Te", "Te", "Zn", "Zn", "Zn", "Zn", "Zn", "Zn", "Te", "Te", "Te", "Te", "Te", "Te", "Zn", "Zn", "Zn", "Zn", "Zn", "Zn", "Te", "Te", "Te", "Te", "Te", "Te", "Zn", "Zn", "Zn", "Zn", "Zn", "Zn", "Te", "Te", "Te", "Te", "Te", "Te", "Zn", "Zn", "Zn", "Zn", "Zn", "Zn", "Te", "Te", "Te", "Te", "Te", "Te", "Zn", "Zn", "Zn", "Zn", "Zn", "Zn", "Te", "Te", "Te", "Te", "Te", "Te", "Zn", "Zn", "Zn", "Zn", "Zn", "Zn", "Te", "Te", "Te", "Te", "Te", "Te", "Zn", "Zn", "Zn", "Zn", "Zn", "Te", "Te", "Te", "Te", "Te", "Zn", "Te", "Zn", "Zn", "Zn", "Zn", "Zn", "Zn", "Ni", "Ni", "Ni", "Ni", "Ni", "Ni", "Ni", "Ni", "Ni", "Ni", "Si", "Si", "Si", "Si", "Si", "Si", "Ni", "Ni", "Ni", "Ni", "Ni", "Ni", "Ni", "Ni", "Ni", "Ni", "Ni", "Ni", "Si", "Si", "Si", "Si", "Si", "Si", "Ni", "Ni", "Ni", "Ni", "Ni", "Ni", "Ni", "Ni", "Ni", "Ni", "Ni", "Ni", "Si", "Si", "Si", "Si", "Si", "Si", "Ni", "Ni", "Ni", "Ni", "Ni", "Ni", "Ni", "Ni", "Ni", "Ni", "Ni", "Ni", "Si", "Si", "Si", "Si", "Si", "Si", "Ni", "Ni", "Ni", "Ni", "Ni", "Ni", "Ni", "Ni", "Ni", "Ni", "Ni", "Ni", "Si", "Si", "Si", "Si", "Si", "Si", "Ni", "Ni", "Ni", "Ni", "Ni", "Ni", "Ni", "Ni", "Ni", "Ni", "Ni", "Ni", "Si", "Si", "Si", "Si", "Si", "Si", "Ni", "Ni", "Ni", "Ni", "Ni", "Ni"], "cartesian_positions_angstrom": [[7.979, 2.703, -15.533], [5.107, 11.492, -15.482], [8.113, 9.217, -15.489], [4.99, 5.032, -15.483], [2.292, 7.164, -15.404], [2.27, 0.625, -15.281], [2.674, 4.834, -15.02], [8.645, 6.843, -15.01], [8.671, 0.458, -14.798], [2.874, 11.421, -14.836], [5.866, 2.896, -14.72], [5.944, 9.435, -14.714], [4.749, 7.513, -14.618], [1.582, 2.933, -14.461], [7.274, 5.028, -14.458], [4.674, 0.934, -14.396], [1.731, 9.527, -14.382], [7.324, 11.489, -14.36], [4.029, 3.572, -13.64], [7.054, 7.704, -13.683], [6.973, 1.2, -13.545], [0.963, 11.716, -13.55], [4.093, 10.07, -13.502], [0.894, 5.209, -13.582], [8.326, 3.205, -13.261], [5.454, 5.787, -13.248], [2.973, 1.661, -13.198], [5.391, 12.075, -13.21], [8.421, 9.698, -13.207], [3.03, 8.103, -13.241], [3.243, 5.926, -13.155], [0.812, 7.615, -13.048], [0.786, 1.163, -12.712], [3.19, 12.468, -12.777], [6.279, 3.774, -12.548], [6.351, 10.051, -12.457], [5.045, 7.824, -12.232], [2.145, 3.718, -12.101], [7.744, 12.211, -12.021], [7.753, 6.014, -12.0], [2.216, 10.418, -11.791], [7.205, 1.953, -11.223], [1.782, 6.353, -11.231], [2.196, 12.967, -10.303], [6.236, 8.754, -10.182], [6.628, 4.387, -10.011], [1.968, 8.652, -9.867], [6.612, 12.91, -9.737], [2.212, 4.304, -9.627], [4.234, 8.735, -8.471], [4.205, 13.009, -8.513], [8.364, 8.63, -8.528], [0.199, 12.87, -8.398], [4.504, 4.396, -8.361], [8.627, 4.255, -8.272], [4.351, 2.172, -6.913], [4.341, 6.57, -6.889], [4.293, 10.873, -6.909], [0.031, 2.068, -6.85], [-0.044, 6.504, -6.895], [8.642, 10.732, -6.883], [6.486, 10.809, -5.35], [6.486, 2.162, -5.35], [6.486, 6.486, -5.35], [2.162, 10.809, -5.35], [2.162, 2.162, -5.35], [2.162, 6.486, -5.35], [6.486, 12.971, -3.822], [6.486, 4.324, -3.822], [6.486, 8.647, -3.822], [2.162, 12.971, -3.822], [2.162, 4.324, -3.822], [2.162, 8.647, -3.822], [0.0, 8.647, -2.293], [0.0, 0.0, -2.293], [0.0, 4.324, -2.293], [4.324, 8.647, -2.293], [4.324, 0.0, -2.293], [4.324, 4.324, -2.293], [0.0, 10.809, -0.764], [0.0, 2.162, -0.764], [0.0, 6.486, -0.764], [4.324, 10.809, -0.764], [4.324, 2.162, -0.764], [4.324, 6.486, -0.764], [2.162, 6.486, 0.764], [2.162, 10.809, 0.764], [2.162, 2.162, 0.764], [6.486, 6.486, 0.764], [6.486, 10.809, 0.764], [6.486, 2.162, 0.764], [2.162, 8.647, 2.293], [2.162, 12.971, 2.293], [2.162, 4.324, 2.293], [6.486, 8.647, 2.293], [6.486, 12.971, 2.293], [6.486, 4.324, 2.293], [4.324, 4.324, 3.822], [4.324, 8.647, 3.822], [4.324, 0.0, 3.822], [8.647, 4.324, 3.822], [8.647, 8.647, 3.822], [8.647, 0.0, 3.822], [4.324, 6.486, 5.35], [4.324, 10.809, 5.35], [4.324, 2.162, 5.35], [8.647, 6.486, 5.35], [8.647, 10.809, 5.35], [8.647, 2.162, 5.35], [6.478, 2.043, 6.859], [6.482, 6.492, 6.896], [6.484, 10.972, 6.915], [2.17, 2.071, 6.881], [2.164, 6.443, 6.878], [2.159, 10.95, 6.838], [2.442, 12.974, 8.417], [2.064, 8.688, 8.277], [6.364, 0.075, 8.53], [6.382, 8.693, 8.391], [6.531, 4.255, 8.4], [2.283, 4.289, 8.45], [0.122, 0.028, 9.472], [8.596, 8.633, 9.824], [0.049, 4.162, 9.872], [4.155, 8.572, 9.825], [4.476, 4.504, 9.984], [8.354, 10.966, 11.218], [-0.035, 6.442, 11.257], [3.779, 10.86, 11.305], [0.639, 2.078, 11.4], [4.16, 6.57, 11.55], [5.998, 11.976, 12.196], [4.762, 2.635, 12.465], [1.688, 11.679, 12.929], [7.376, 1.216, 12.932], [1.852, 5.976, 13.013], [4.968, 9.394, 13.121], [7.357, 7.588, 13.164], [2.144, 3.168, 13.541], [7.959, 11.635, 13.73], [5.18, 0.593, 13.811], [5.049, 7.126, 13.828], [2.456, 9.418, 13.904], [3.838, 11.452, 14.312], [0.83, 0.758, 14.278], [6.347, 3.056, 14.42], [3.53, 5.182, 14.645], [6.798, 9.372, 14.712], [0.8, 7.431, 14.792], [0.348, 9.653, 14.75], [3.004, 0.557, 14.858], [5.787, 5.191, 14.827], [6.007, 11.555, 14.924], [3.031, 7.43, 14.921], [8.521, 2.785, 14.962], [1.169, 4.732, 15.208], [4.073, 2.622, 15.13], [1.55, 11.521, 15.324], [7.213, 0.652, 15.32], [4.412, 9.226, 15.461], [7.073, 6.941, 15.437], [1.799, 2.213, 16.064], [7.515, 4.462, 16.123], [4.845, 0.123, 16.185], [7.874, 11.14, 16.187], [4.752, 6.726, 16.251], [2.062, 9.062, 16.256], [3.344, 10.904, 16.548], [5.946, 2.132, 16.496], [0.39, 13.067, 16.521], [0.14, 6.292, 16.631], [2.943, 4.152, 16.55], [6.072, 8.498, 16.726], [2.396, 6.489, 17.052], [2.561, 13.004, 17.205], [8.342, 8.681, 17.047], [5.21, 4.31, 17.056], [8.195, 2.186, 17.217], [5.552, 10.795, 17.168], [0.899, 4.344, 17.837], [1.194, 10.846, 17.891], [6.726, 6.457, 18.004], [3.873, 2.183, 17.717], [6.888, 12.981, 17.787], [3.993, 8.637, 18.02], [1.717, 8.55, 18.362], [1.678, 2.172, 18.391], [7.619, 10.815, 18.399], [4.45, 6.309, 18.393], [7.306, 4.195, 18.381], [4.692, 13.039, 18.438], [0.426, 6.715, 18.811], [0.507, 0.218, 18.805], [6.353, 8.969, 18.855], [3.189, 4.427, 18.794], [6.127, 2.265, 18.788], [3.499, 11.13, 18.802], [2.727, 6.955, 19.639], [2.864, 0.659, 19.654], [8.669, 9.224, 19.646], [5.53, 4.747, 19.648], [8.511, 2.713, 19.679], [5.842, 11.482, 19.665], [1.452, 5.104, 20.044], [1.683, 11.668, 20.036], [7.376, 7.379, 20.084], [4.323, 2.851, 20.021], [7.336, 0.751, 20.019], [4.594, 9.593, 20.07], [2.342, 9.42, 20.496], [2.148, 2.913, 20.656], [8.104, 11.565, 20.642], [5.093, 7.266, 20.462], [7.857, 5.092, 20.528], [5.138, 0.76, 20.676], [0.773, 7.236, 21.427], [0.818, 0.736, 21.332], [6.646, 9.417, 21.368], [3.554, 5.093, 21.336], [6.486, 2.912, 21.291], [3.76, 11.605, 21.348], [3.048, 7.41, 21.781], [3.022, 0.804, 21.91], [0.248, 9.53, 21.848], [5.793, 5.082, 21.872], [0.038, 2.843, 21.947], [5.978, 11.642, 21.942], [1.225, 4.767, 22.237], [1.466, 11.419, 22.278], [7.052, 6.95, 22.229], [4.235, 2.736, 22.31], [7.178, 0.627, 22.286], [4.323, 9.27, 22.27], [2.01, 8.946, 23.071], [1.889, 2.31, 23.169], [7.732, 10.974, 23.184], [4.732, 6.719, 23.036], [7.526, 4.376, 23.154], [4.808, 0.249, 23.158], [0.102, 6.266, 23.522], [0.27, 12.892, 23.556], [6.051, 8.59, 23.482], [3.073, 4.263, 23.498], [6.043, 2.17, 23.564], [3.239, 10.8, 23.566], [2.363, 6.507, 23.873], [2.487, 12.973, 24.121], [8.336, 8.532, 23.906], [5.284, 4.336, 24.129], [8.276, 2.087, 24.178], [5.436, 10.887, 24.131]]}}], "notes_on_the_results": {"notes": ["the search could add or remove atoms at the chemical potentials given, as if from a reservoir, and the interface energy includes what that gained; had the two crystals been their only source, with pure elements left over, the same cells would give 1.94 J/m², or less if those elements reacted in turn", "the calculated gap is 0.2 to 0.4 eV narrower than the measured one"]}, "run_times": ["structure search with the learned potential PET-MAD, 3 runs (249 to 251 atoms): 1,300 to 2,011 s each on 16 vCPUs (AMD EPYC, Intel Xeon).", "r²SCAN relaxation in our DFT code, 3 runs (249 to 251 atoms): 230 to 360 s each on 60 vCPUs (AMD EPYC).", "r²SCAN single point in our DFT code (249 atoms): 1,226 s on 60 vCPUs (AMD EPYC).", "r²SCAN single point in our DFT code, 2 runs (249 to 251 atoms): 327 to 554 s each on 60 vCPUs (AMD EPYC, Intel Xeon)."]}